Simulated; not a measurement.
{"formula": "ZnCo2O4", "space_group": "Fd-3m", "property": "refractive index and optical absorption", "method": {"name": "r²SCAN+U by independent particles, moved to HSE06's gap, without excitons, local fields, phonons or spin–orbit coupling", "program": "dft"}, "notes": ["The onsets share the error of HSE06's gap. In our tests on eight compounds of Cr, Fe, Co or Ni without moments, HSE06's gap was always wider than the measured one, by 0.5 to 2.3 eV, about as much as it lay above plain r²SCAN's.", "Coordinates of k are in the reciprocal axes of the conventional cell.", "The remaining notes are on the crystal's structure and ground state.", "In a compound of low-spin Fe, Co or Ni without moments, the gap in r²SCAN+U can be too wide as well as too narrow."], "caution": "Some of these results are doubtful; see the notes after them.", "structure": {"origin_choice": 2, "cell": {"a": 8.068}, "sites": [["Zn", "8a", 0.125, 0.125, 0.125], ["Co", "16d", 0.5, 0.5, 0.5], ["O", "32e", 0.2638, 0.2638, 0.2638]], "relaxed_in": "r²SCAN+U (U = 2.3 eV on Co)", "starting_structure": "a guess, made by putting other elements into another crystal's structure, and relaxing or resizing it with learned potentials"}, "values": {"refractive_index_at_long_wavelengths": 2.29, "electronic_permittivity": 5.22, "refractive_index_at_589_nm": 2.38, "abbe_number": 19, "onset_of_direct_absorption_at_1_per_μm_eV": 4.07, "onset_above_band_gap_eV": 0.12, "onset_of_direct_absorption_at_10_per_μm_eV": 4.26, "direct_absorption_at_589_nm_per_μm": 0, "efficiency_of_an_ideal_solar_cell_0.5_μm_thick_by_direct_absorption_percent": 0.0}, "ground_state": {"method": "r²SCAN+U", "program": "dft", "energy_above_hull_meV_per_atom": 0, "magnetic_order": "none"}, "notes_on_the_results": {"notes": ["The shift to HSE06's gap, of 1.34 eV, is probably set by d or f levels. It would then be false for the other transitions, and this spectrum far from the real one.", "Every transition is moved up by 1.34 eV, which makes the least direct gap 4.03 eV, as in HSE06. The band gap in HSE06 is 3.95 eV, and without phonons nothing is absorbed between the two.", "The transition across r²SCAN+U's least direct gap, at a point near k = (0.92, 0, 0), is weak: its Kane energy 2|p|²/m is 0.01 eV, as a mean over polarisations. That is summed over the 2 transitions within about 0.03 eV of the lowest. The first transition at that point whose mean Kane energy is 1 eV or more lies 1.79 eV higher.", "Up to 11 eV, the mean ε₂, smoothed by 0.1 eV, has 5 peaks, of which the lowest in energy and the most prominent are 5.7 at 4.6 eV, 9.1 at 5.4 eV, 9.2 at 7.2 eV and 4.5 at 8.5 eV.", "If this gap lies between the filled and the empty d levels of Co, HSE06 may overstate it, since in pyrite it sets such levels over 1 eV farther apart than GW does (Zhang and Jiang, 2021, Front. Chem. 9, 747972). The onsets would then be too high, and the index too low.", "The remaining notes are on the crystal's structure and ground state.", "The crystal's relaxation began in space group I4_1/amd with 14 atoms in the primitive cell, and ended within 0.03 Å of the higher symmetry of space group Fd-3m."], "on_the_method": {"known_error": "In our test on pyrite, in which so large a shift was set by d levels, this method put the edge of absorption over 1 eV too high."}}, "run_times": {"this_property": ["HSE06 single point with band energies (14 atoms, 75 k-points, bands at 7 k-points): 19 s on 16 vCPUs (AMD EPYC).", "r²SCAN+U single point with independent-particle optics, 2 runs (14 atoms, 7×7×7 k-mesh): 27 s (1 k-point for the optics, 40 empty bands) and 5.6 min (54 empty bands, k·p interpolation between the k-points) on 4 vCPUs (AMD EPYC).", "Together these used 29 vCPU-minutes."]}}